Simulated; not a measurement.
{"formula": "K3Ac2NpS6", "space_group": "C2/m", "property": "relaxed structure and formation energy", "method": {"name": "r²SCAN+rVV10", "program": "dft", "known_error": "On compounds of Pa to Cm in our tests, with or without rVV10, it missed over 50 measured formation enthalpies by 0.07 to 0.08 eV per atom and 147 volumes by 2.2% on average."}, "notes": ["A learned potential took the relaxation's first steps, and DFT finished it. No distortion of lower symmetry was looked for, except any that an order of spins or orbitals brings, so the crystal may be unstable against one.", "The values with spin–orbit coupling rest on a further run, with no atom moved and the spins started along c. All the others leave it out. With Pa to Cm we haven't tested the coupling's effect on the formation energy against measurement, and it can differ much between functionals and between programs.", "The hull is built from a list of measured and predicted phases of these elements, in the same method. Most of those were relaxed by a learned potential and then loosely by DFT, which in a few left the potential's cell as it was.", "In our tests the cohesive energies of Th to Cm missed by up to 1 eV per atom.", "A label such as K1 counts that element's sites, in the structure's order.", "The formation energy is relative to bcc K, fcc Ac, α-Np and orthorhombic S₈.", "Our list of phases has no other structure of this formula, so none was compared.", "A partly filled 5f shell has several states in r²SCAN, and a calculation can end in one that is up to 0.1 eV per atom above the lowest, with another gap and another ranking of the magnetic orders.", "The moments on neptunium are the spins alone, without the orbital moment, which opposes the spin and is usually as large or larger. The real moments on neptunium, and their order, may be quite different, or they may vanish.", "Actinium and neptunium have no stable isotopes, so this crystal is radioactive.", "With spin–orbit coupling a gap in r²SCAN+rVV10 is usually too narrow, so it needn't be nearer the real one than the gap without.", "r²SCAN+rVV10 can choose the wrong magnetic order, or give one to a crystal that really has none."], "values": {"formation_energy_eV_per_atom": -2.102, "energy_above_hull_meV_per_atom": 6, "cohesive_energy_eV_per_atom": 4.92, "band_gap_eV": 1.43, "gap_is_direct": false, "least_direct_gap_eV": 1.44, "density_g_per_cm3": 4.7, "volume_Å3_per_atom": 29.48, "magnetic_order": "antiferromagnetic", "kind_of_order_is_decided_in_this_method": true, "net_moment_μB_per_formula_unit": 0.0, "formation_energy_with_spin_orbit_eV_per_atom": -2.084, "band_gap_with_spin_orbit_eV": 1.18, "dimensions_of_bonding": 3, "is_polar": false, "nearest_neighbours_Å": {"Np–S": 2.86, "Ac–S": 2.99, "K–S": 3.21}, "neighbours": {"K1": "6 S (4 at 3.21 and 2 at 3.33 Å) [KS₆ octahedron, angles 81 to 99°]", "K2": "6 S (2 at 3.21, 2 at 3.22 and 2 at 3.32 Å) [KS₆ octahedron, angles 81 to 97°]", "Ac": "6 S at 2.99 Å [AcS₆ octahedron, angles 82 to 95°]", "Np": "6 S at 2.86 Å [NpS₆ octahedron, angles 87 to 93°]", "S1": "1 Np at 2.86 Å, 2 Ac at 2.99 Å and 3 K (2 at 3.22 and 1 at 3.33 Å)", "S2": "1 Np at 2.86 Å, 2 Ac at 2.99 Å and 3 K (2 at 3.21 and 1 at 3.32 Å)"}, "lowest_mixture_of_other_formulas": [{"formula": "KAcS2", "space_group": "R-3m", "share_of_atoms": 0.667, "formation_energy_eV_per_atom": -2.193, "structure_is_by_analogy": true}, {"formula": "KNpS2", "space_group": "R-3m", "share_of_atoms": 0.333, "formation_energy_eV_per_atom": -1.941, "structure_is_from": "Alexandria"}], "energy_above_that_mixture_meV_per_atom": 6}, "structure": {"cell": {"a": 7.495, "b": 12.983, "c": 7.69, "beta": 108.99}, "sites": [["K", "2a", 0, 0, 0], ["K", "4g", 0, 0.333, 0], ["Ac", "4h", 0, 0.1666, 0.5], ["Np", "2d", 0, 0.5, 0.5], ["S", "4i", 0.2512, 0, 0.7138], ["S", "8j", 0.2318, 0.3398, 0.7149]], "relaxed_in": "r²SCAN+rVV10", "before_relaxation": {"source": "a calculated one from the Alexandria database", "space_group": "C2/m", "cell": {"a": 7.514, "b": 13.014, "c": 7.809, "beta": 108.76}, "sites": [["K", "2a", 0, 0, 0], ["K", "4g", 0, 0.3335, 0], ["Ac", "4h", 0, 0.1666, 0.5], ["Np", "2d", 0, 0.5, 0.5], ["S", "4i", 0.2518, 0, 0.7088], ["S", "8j", 0.2292, 0.3408, 0.7101]]}}, "notes_on_the_results": {"notes": ["Through its 6 S, Ac shares edges with 3 Ac and 3 Np. Through its 6 S, Np shares edges with 6 Ac. That count leaves out K.", "The spins lie 7.5 Å or more apart and hardly couple, so they would be paramagnetic at all but the lowest temperatures.", "Its gap is called direct or indirect in the zone of the magnetic cell, which is twice as large as the crystal's primitive cell and folds its bands. r²SCAN puts the filled 5f levels of neptunium too high and the empty ones too low, so the real gap may be much wider than r²SCAN's."]}, "run_times": {"relaxation_and_ground_state": ["The learned potential PET-OMat, first guess at the structure, which DFT may not use (12 atoms): 9 s on 4 vCPUs (AMD EPYC).", "r²SCAN+rVV10 single point, 6 runs (12 atoms, spin-polarised): from 66 s (24 k-points, light settings) to 8.4 min (3×3×3 k-mesh) on 4 vCPUs (Intel Xeon), summing to 14 min.", "r²SCAN+rVV10 single point, 8 runs (spin-polarised): from 31 s (24 atoms, 12 k-points, light settings) to 40 min (24 atoms, 72 k-points) on 16 vCPUs, summing to 61 min.", "r²SCAN+rVV10 relaxation, with its SCF unconverged, 2 runs (spin-polarised): 3.1 min (12 atoms, 3×3×3 k-mesh) and 4.7 min (24 atoms, 18 k-points) on 16 vCPUs (Intel Xeon).", "r²SCAN+rVV10 relaxation (12 atoms, 3×3×3 k-mesh, spin-polarised, 6 steps): 5.7 min on 16 vCPUs (AMD EPYC).", "r²SCAN+rVV10 relaxation (24 atoms, 18 k-points, spin-polarised, 2 steps): 13 min on 32 vCPUs (Intel Xeon).", "r²SCAN+rVV10 single point with band energies, 3 runs (24 atoms, spin-polarised): from 13 min (12 k-points, bands at 12 k-points) to 52 min (72 k-points, bands at 100 k-points) on 16 vCPUs (Intel Xeon), summing to 95 min.", "r²SCAN+rVV10+SOC single point with band energies, 2 runs (24 atoms, 12 k-points): 60 min (bands at 12 k-points) and 2.3 h (with a search for the band edges over many further k-points) on 16 vCPUs (Intel Xeon).", "Together these used 105 vCPU-hours."]}}